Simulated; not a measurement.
{"formula": "Na3Dy2HoS6", "space_group": "C2/m", "property": "Bader charges", "method": {"name": "r²SCAN, with Bader's analysis of the density", "program": "our DFT code", "known_error": "In our tests on ten compounds of lanthanides with 4f in the core, our DFT code's charge on the lanthanide was 0.03 to 0.08 e higher than VASP's, and no other element's differed by more."}, "notes": ["A Bader charge is not an oxidation state: in a salt it's usually smaller, and in an alloy it also counts how the atoms share the space.", "Our own script averages the atoms' charges, and gives any maximum of the density on a bond between two like atoms of a non-metal or metalloid to those atoms.", "The remaining notes are on the crystal's structure and ground state.", "Dy and Ho are calculated as trivalent, with their 4f electrons held in the core, so those moments and levels are left out. Their PAW files are pslibrary's, regenerated with an added f projector that was set by agreement with VASP.", "The gap in r²SCAN is usually too narrow, but the 4f levels that are left out, above all Pr's and Tb's, can really lie inside a wide gap, and make the real one narrower still."], "structure": {"cell": {"a": 6.863, "b": 11.888, "c": 7, "beta": 109.08}, "sites": [["Na", "2a", 0, 0, 0], ["Na", "4g", 0, 0.3333, 0], ["Dy", "4h", 0, 0.1666, 0.5], ["Ho", "2d", 0, 0.5, 0.5], ["S", "4i", 0.2438, 0, 0.7278], ["S", "8j", 0.2421, 0.3339, 0.7279]], "relaxed_in": "r²SCAN", "starting_structure": "a calculated one from the Alexandria database"}, "values": {"mean_charges_e": {"Na": 0.87, "Dy": 1.96, "Ho": 1.97, "S": -1.42}, "mean_basin_volumes_Å3": {"Na": 9.3, "Dy": 15.5, "Ho": 15.1, "S": 32.6}}, "ground_state": {"method": "r²SCAN", "program": "our DFT code", "energy_above_hull_meV_per_atom": 0, "magnetic_order_without_4f_moments": "none"}, "run_times": {"this_property": ["Our DFT code, r²SCAN single point with Bader charges (12 atoms, 160 k-points): 33 s on 4 vCPUs (Intel Xeon)."]}}